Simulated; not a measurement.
{"formula": "Ti4C2AsS", "space_group": "P-6m2", "property": "relaxed structure and formation energy", "method": {"name": "r²SCAN", "program": "dft", "known_error": "On compounds other than oxides and halides in our tests, it missed measured formation enthalpies by 0.06 eV per atom and volumes by 1.6% on average. Its competing phases and elements may have used any of our builds. Put on one zero, their energies agreed within 0.13 meV per atom in nine of ten, but about one magnetic run in fifty ended in another state."}, "notes": ["A learned potential took the relaxation's first steps, and DFT finished it. No distortion of lower symmetry was looked for, except any that an order of spins or orbitals brings, so the crystal may be unstable against one.", "The hull is built from a list of measured and predicted phases of these elements, in the same method. Most of those were relaxed by a learned potential and then loosely by DFT, which in a few left the potential's cell as it was.", "In our tests the cohesive energies of 22 transition metals missed by 0.4 eV per atom on average, and a compound carries its elements' errors in proportion.", "The states at the Fermi level are averaged over about 0.1 eV.", "A label such as Ti1 counts that element's sites, in the structure's order.", "Our list of phases has no other structure of this formula, so none was compared."], "values": {"formation_energy_eV_per_atom": -1.218, "energy_above_hull_meV_per_atom": 8, "cohesive_energy_eV_per_atom": 6.19, "band_gap_eV": 0.0, "states_at_fermi_level_per_eV_per_atom": 0.41, "unenhanced_sommerfeld_coefficient_mJ_per_K2_per_mol_of_atoms": 0.97, "density_g_per_cm3": 5.2, "volume_Å3_per_atom": 12.86, "magnetic_order": "none", "dimensions_of_bonding": 3, "is_polar": false, "nearest_neighbours_Å": {"Ti–C": 2.16, "Ti–S": 2.51, "Ti–As": 2.61}, "neighbours": {"Ti1": "3 C at 2.16 Å, 3 S at 2.51 Å and 10 Ti (3 at 2.91, 6 at 3.20 and 1 at 3.39 Å) [TiC₃S₃ octahedron, angles 79 to 95°]", "Ti2": "3 C at 2.17 Å, 3 As at 2.61 Å and 9 Ti (3 at 2.91 and 6 at 3.20 Å) [TiC₃As₃ octahedron, angles 76 to 95°]", "C": "6 Ti (3 at 2.16 and 3 at 2.17 Å)", "As": "6 Ti at 2.61 Å", "S": "6 Ti at 2.51 Å"}, "lowest_mixture_of_other_formulas": [{"formula": "Ti2CS", "space_group": "P6_3/mmc", "share_of_atoms": 0.5, "formation_energy_eV_per_atom": -1.427, "structure_is_from": "the Materials Project"}, {"formula": "Ti3C2As", "space_group": "P6_3/mmc", "share_of_atoms": 0.375, "formation_energy_eV_per_atom": -1.012, "structure_is_from": "OQMD"}, {"formula": "TiAs", "space_group": "P6_3/mmc", "share_of_atoms": 0.125, "formation_energy_eV_per_atom": -1.06, "structure_is_from": "the Materials Project"}], "energy_above_that_mixture_meV_per_atom": 8}, "structure": {"cell": {"a": 3.205, "c": 11.57}, "sites": [["Ti", "2g", 0, 0, 0.3535], ["Ti", "2h", "1/3", "2/3", 0.1591], ["C", "2i", "2/3", "1/3", 0.2564], ["As", "1a", 0, 0, 0], ["S", "1d", "1/3", "2/3", 0.5]], "relaxed_in": "r²SCAN", "before_relaxation": {"source": "a calculated one from the Open Quantum Materials Database", "space_group": "P-6m2", "cell": {"a": 3.198, "c": 11.659}, "sites": [["Ti", "2g", 0, 0, 0.3543], ["Ti", "2h", "1/3", "2/3", 0.161], ["C", "2i", "2/3", "1/3", 0.2571], ["As", "1a", 0, 0, 0], ["S", "1d", "1/3", "2/3", 0.5]]}}, "notes_on_the_results": {"notes": ["Through its 3 C and 3 S, Ti1 shares a face with 1 Ti, edges with 9 Ti, and corners with 9 Ti (Ti–C/S–Ti 137 to 180°). Through its 3 C and 3 As, Ti2 shares a face with 1 Ti, edges with 9 Ti, and corners with 9 Ti (Ti–C/As–Ti 138 to 180°).", "The formation energy is relative to ω-Ti (lower in r²SCAN than its usual form), graphite, black As (not its usual form) and orthorhombic S₈.", "The relaxed crystal is itself among the listed phases, one from OQMD.", "No lower state came from starting with parallel spins."]}, "run_times": {"relaxation_and_ground_state": ["The learned potential PET-MAD, first guess at the structure, which DFT may not use (8 atoms): 14 s on 4 vCPUs (AMD EPYC).", "r²SCAN single point, 5 runs (8 atoms): from 7 s (363 k-points, light settings) to 15 s (1,125 k-points) on 4 vCPUs (AMD EPYC), summing to 50 s.", "r²SCAN relaxation (8 atoms, 576 k-points, 5 steps): 19 s on 4 vCPUs (AMD EPYC).", "r²SCAN relaxation (8 atoms, 1,125 k-points, 4 steps): 11 s on 16 vCPUs (AMD EPYC).", "r²SCAN single point with band energies (8 atoms, 576 k-points, bands at 184 k-points): 23 s on 4 vCPUs (AMD EPYC).", "Together these used 10 vCPU-minutes."]}}